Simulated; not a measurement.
{"formula": "CaSiN2", "space_group": "I-42d", "property": "piezoelectric response", "method": {"name": "r²SCAN, from the Berry phases and stresses of strained cells, the Born charges and the vibrations at Γ, at 0 K", "program": "dft", "known_error": "In our tests of r²SCAN on three crystals like wurtzite, d₃₃ was 2 to 20% from the measured one, and a soft crystal's coefficients, or those whose electrons' and atoms' parts largely cancel, can be much further off."}, "notes": ["The coefficients are the independent ones of one domain, in Voigt's notation, with x along a and y in the plane of a and b. e is for a held strain, and d for a free crystal. Both change sign in the inverted crystal.", "The remaining notes are on the crystal's structure and ground state.", "The gap in r²SCAN is typically 20 to 30% too narrow, by our tests."], "values": {"largest_longitudinal_e_C_per_m2": 1.43, "largest_longitudinal_d_pC_per_N": 11.4, "largest_shear_d_pC_per_N": 51.0, "size_of_hydrostatic_d_pC_per_N": 0.0, "largest_longitudinal_g_mV_m_per_N": 73.2, "largest_thickness_coupling_k2_percent": 5.4, "largest_shear_thickness_coupling_k2_percent": 19.3, "largest_clamped_film_e31f_C_per_m2": 2.73, "largest_harvesting_figure_GPa": 46.4, "e_C_per_m2": {"e14": 0.49, "e36": 2.72}, "d_pC_per_N": {"d14": 4.1, "d36": 51.0}, "elastic_constants_GPa": {"C11": 358, "C12": 71.1, "C13": 115, "C33": 145, "C44": 119, "C66": 53.4}}, "structure": {"cell": {"a": 5.23, "c": 7.008}, "sites": [["Ca", "4a", 0, 0, 0], ["Si", "4b", 0, 0, 0.5], ["N", "8d", 0.3534, 0.25, 0.125]], "relaxed_in": "r²SCAN", "starting_structure": "a calculated one from the Open Quantum Materials Database"}, "ground_state": {"method": "r²SCAN", "program": "dft", "energy_above_hull_meV_per_atom": 17, "magnetic_order": "none"}, "notes_on_the_results": {"notes": ["The longitudinal e is largest in size along (x, y, z) = (0.58, 0.58, 0.58), at +1.43 C/m². Of that, −0.47 comes from the electrons with the atoms held, and +1.90 from the atoms' shifts.", "A plate's most nearly longitudinal thickness vibration has a coupling k² of up to 5.4%, with the plate's normal along (x, y, z) = (0.57, 0.57, 0.58). Along it, the static permittivity with the cell held is 14.5, and the stiffness against stretching is 292 GPa. A shear thickness vibration's k² is up to 19.3%, with the normal along (x, y, z) = (0.82, 0.00, 0.57). Its motion is along (x, y, z) = (0.00, 1.00, 0.00), with an e of 1.51 C/m² in size and a stiffness at zero field of 75.1 GPa. The static permittivity along that normal is 14.3.", "In a film that its substrate holds in the plane, the transverse coefficient e₃₁,f, which is the charge on its faces for a stretch in the plane, is up to 2.73 C/m² in size, with the film's normal along c. With that normal, e₃₁,f is −2.72 C/m² for a stretch along (x, y, z) = (0.71, −0.71, 0.00), against +2.72 for one across that. Of the −2.72, +0.41 comes from the electrons with the atoms held, and −3.13 from the atoms' shifts, to which the vibration at 156 cm⁻¹ (58% Ca, 28% N and 15% Si, by kinetic energy) gives −2.37. The harvesting figure e₃₁,f²/ε is up to 46.4 GPa, with the normal along (x, y, z) = (0.53, 0.53, 0.66), where e₃₁,f is 2.68 C/m² in size and the film's relative permittivity is 17.4.", "In size, the largest longitudinal d is 11.4 pC/N, along (x, y, z) = (0.58, 0.58, 0.58). The largest voltage coefficient g of a plate with electrodes on its faces, which is d over the free crystal's permittivity, both along its normal, is 73.2 mV m/N, along (x, y, z) = (0.64, 0.64, 0.42). The largest shear coefficient of any cut is 51.0 pC/N in size, with the field along c, and the shear in the plane normal to the field. The crystal isn't polar, so an equal pressure on all sides gives no polarisation.", "The remaining notes are on the crystal's structure and ground state.", "The crystal lies 17 meV per atom above another structure of this formula, one from our own calculations in space group P2_12_12_1."]}, "run_times": {"this_property": ["r²SCAN DFPT Γ-point phonons, permittivity and Born charges with their ground state (8 atoms, 5×5×5 k-mesh, further k-points of its own for the field's response): 36 s on 4 vCPUs (Intel Xeon).", "r²SCAN single point with Berry-phase polarisation, 5 runs (8 atoms, 5×5×5 k-mesh): 7 to 9 s each on 4 vCPUs (Intel Xeon), summing to 40 s.", "Together these used 5.1 vCPU-minutes."]}}